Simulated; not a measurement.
{"formula": "Bi3GaO6", "space_group": "P2_1/c", "property": "electric field gradients and quadrupole couplings", "method": {"name": "r²SCAN", "program": "dft", "known_error": "In our tests on 74 crystals, 83 quadrupole couplings of various elements lay typically 10% from the measured ones, and within 25% four times in five, though small ones can be far off."}, "notes": ["The gradients are for atoms at rest. Vzz is the tensor's principal value of largest size. A coupling is the size of eQVzz/h, for the isotope's tabulated quadrupole moment Q (Stone, IAEA, INDC(NDS)-0833, 2021, and for Bi arXiv:2503.19488). A site's number counts its element's sites in the structure's order. The gradients are calculated with harder PAW data than usual, which can change the gradients at elements other than Bi by about a tenth.", "Spin–orbit coupling is left out, which can move the gradients at and beside Bi. In our tests it moved some heavy elements' by next to nothing, and Bi's in Bi₂Se₃ by over half.", "The remaining notes are on the crystal's structure and ground state.", "With spin–orbit coupling a gap in r²SCAN is usually too narrow, so it needn't be nearer the real one than the gap without."], "caution": "Some of these results are doubtful; see the notes after them.", "values": {"sites": {"Bi1": {"Vzz_1e21_V_per_m2": -8.66, "asymmetry": 0.88, "Vzz_axis": "at 63° to its shortest bond (to O)", "isotope": "209Bi", "quadrupole_coupling_size_MHz": 88.3, "highest_NQR_line_MHz": 13.8}, "Bi2": {"Vzz_1e21_V_per_m2": 17.5, "asymmetry": 0.53, "Vzz_axis": "at 89° to its shortest bond (to O)", "isotope": "209Bi", "quadrupole_coupling_size_MHz": 179, "highest_NQR_line_MHz": 29.1}, "Ga": {"Vzz_1e21_V_per_m2": 1.71, "asymmetry": 0.71, "isotope": "69Ga", "quadrupole_coupling_size_MHz": 7.08, "highest_NQR_line_MHz": 3.83}, "O1": {"Vzz_1e21_V_per_m2": -3.97, "asymmetry": 0.36, "isotope": "17O", "quadrupole_coupling_size_MHz": 2.46, "highest_NQR_line_MHz": 0.72}, "O2": {"Vzz_1e21_V_per_m2": 4.16, "asymmetry": 0.92, "isotope": "17O", "quadrupole_coupling_size_MHz": 2.57, "highest_NQR_line_MHz": 0.69}, "O3": {"Vzz_1e21_V_per_m2": -5.37, "asymmetry": 0.43, "isotope": "17O", "quadrupole_coupling_size_MHz": 3.32, "highest_NQR_line_MHz": 0.965}}}, "structure": {"cell": {"a": 5.528, "b": 6.167, "c": 9.735, "beta": 123.3}, "sites": [["Bi", "2a", 0, 0, 0], ["Bi", "4e", 0.224, 0.038, 0.7351], ["Ga", "2d", 0.5, 0, 0.5], ["O", "4e", 0.1436, 0.157, 0.4604], ["O", "4e", 0.2692, 0.7195, 0.4229], ["O", "4e", 0.4046, 0.0608, 0.2731]], "relaxed_in": "r²SCAN", "starting_structure": "a calculated one from the Alexandria database"}, "ground_state": {"method": "r²SCAN", "program": "dft", "energy_above_hull_meV_per_atom": 116, "magnetic_order": "none"}, "notes_on_the_results": {"notes": ["By Löwdin's projections, Bi1's p orbital along the axis of Vzz holds 0.57 electrons, and the two across it 0.54 each on average; Bi2's p orbital along the axis of Vzz holds 0.54 electrons, and the two across it 0.56 each on average. These counts move charge from anions to cations, so they compare only between sites with like neighbours, and to about 0.03 electron. In our tests an imbalance of under 0.2 electron followed the gradient poorly.", "Where the asymmetry is near 1, Vzz's sign and axis say little.", "The remaining notes are on the crystal's structure and ground state.", "Another structure of this formula, one from Alexandria in space group Cmc2_1, lies 58 meV per atom below the crystal.", "Without spin–orbit coupling, a wide gap in r²SCAN of an oxide of Bi is typically within about 10% of the measured edge of absorption."]}, "run_times": {"this_property": ["r²SCAN single point with electric field gradients (20 atoms, 140 k-points, 800 eV cutoff): 28 s on 16 vCPUs (AMD EPYC).", "r²SCAN single point (20 atoms, 140 k-points): 13 s on 16 vCPUs (AMD EPYC).", "Together these used 11 vCPU-minutes."]}}